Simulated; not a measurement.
{"formula": "Ru2O3F3", "space_group": "R-3", "property": "Bader charges", "method": {"name": "r²SCAN, with Bader's analysis of the density", "program": "our DFT code", "known_error": "In our tests on over 100 crystals, our DFT code's and VASP's mean charges of an element differed by 0.01 e in the median, and by about 0.3 e at most, in perchlorates, where our DFT code's match a calculation with all the electrons."}, "notes": ["Sites are numbered by element in the order of the structure's list, and are given only where an element's atoms differ by 0.05 e or more.", "A range is over the atoms of one site, which the magnetic order or its distortion makes unlike.", "A Bader charge is not an oxidation state: in a salt it's usually smaller, and in an alloy it also counts how the atoms share the space.", "Our own script averages the atoms' charges, and gives any maximum of the density on a bond between two like atoms of a non-metal or metalloid to those atoms.", "The remaining notes are on the crystal's structure and ground state.", "r²SCAN can choose the wrong magnetic order, or give one to a crystal that really has none."], "caution": "The crystal's structure or ground state is in some doubt; see the notes after the results.", "structure": {"cell": {"a": 10.445, "c": 12.703}, "sites": [["Ru", "6c", 0, 0, 0.2338], ["Ru", "18f", 0.0004, 0.4964, 0.2371], ["O", "18f", 0.025, 0.8609, 0.165], ["O", "18f", 0.0351, 0.7717, 0.4637], ["F", "18f", 0.0257, 0.8622, 0.6632], ["F", "18f", 0.0387, 0.7765, 0.9627]], "relaxed_in": "r²SCAN", "starting_structure": "a calculated one from the Alexandria database"}, "values": {"mean_charges_e": {"Ru": 2.12, "O": -0.76, "F": -0.66}, "charges_of_unlike_sites_e": {"Ru1": 2.15, "Ru2": {"from": 2.04, "to": 2.15}}, "mean_basin_volumes_Å3": {"Ru": 10.6, "O": 13.1, "F": 12.9}}, "ground_state": {"method": "r²SCAN", "program": "our DFT code", "energy_above_hull_meV_per_atom": 23, "magnetic_order": "antiferromagnetic"}, "notes_on_the_results": {"notes": ["The remaining notes are on the crystal's structure and ground state.", "In its magnetic order, a distortion strains the crystal by up to 0.4% and shifts atoms by up to 0.09 Å, which is averaged out in the structure that is given.", "Without a U, the gap in r²SCAN of a compound with moments on an open d shell can be several times too narrow.", "The ground state leaves out spin–orbit coupling, which is strong on Ru, and can change or remove the moments, and with them the order and any gap."]}, "run_times": {"this_property": ["Our DFT code, r²SCAN single point with Bader charges (32 atoms, 96 k-points, spin-polarised): 3.6 min on 16 vCPUs (AMD EPYC)."]}}